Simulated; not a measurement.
{"series": "Reduction of W(VI) with only water's ligands, at a net charge of q, to W(V), with no proton", "what_changes": "the net charge q, by protons", "about": "These values are gathered from the members' own records, and the series may have further members that aren't given here. A pair of members is compared in the methods that have both. The methods disagree on it if two put it in opposite orders, each by more than any stated margin, and it's otherwise too close to tell if one is within that margin. Signs are counted likewise. A percentage is null where the mean size is within the margin. Agreement between methods doesn't show that they're right.", "quantities": [{"quantity": "standard potential against the hydrogen electrode, in V, with 12 outer waters", "methods_and_checks": ["Single points in def2-TZVPD and SMD water, with any CCSD(T) in a local approximation (DLPNO) and near its basis limit, on B3LYP-D4's structures and vibrations of the lowest forms that a learned potential proposed, at 25 °C. Any CCSD(T) has ωB97M-V's outer waters. All methods share their arrangements, which scatter by about 6 kJ/mol a solute, so small differences between members may be chance. Against 76 potentials that were measured, or follow from measured constants, ωB97M-V's values with 12 outer waters were 0.20 V off on average (34% of their mean size), with a mean error of +0.12. The other methods' average misses were: PBE0-D3(BJ) 0.19, r²SCAN-D4 0.31, CCSD(T) 0.08 (on 12). Between like-charged cases that differ only in the ion or the ligand, the 104 changes were off by 35% of their measured mean size, and 96% of the 83 of 0.2 V or more had the right sign. Within one oxidation state, the 46 changes were off by 14% of their measured mean size, and 100% of the 35 of 0.2 V or more had the right sign. The check of ωB97M-V, whose marks were 0.3 V, 50% and 85%, was passed."], "members": [{"member": "q = +2", "note": "[WO(OH)₂(H₂O)₃]²⁺ + e⁻ ⇌ [WO(OH)₂(H₂O)₃]⁺.", "ωB97M-V": 0.05, "PBE0-D3(BJ)": -0.05, "r²SCAN-D4": -0.37}, {"member": "q = +1", "note": "[WO₂(OH)(H₂O)₃]⁺ + e⁻ ⇌ [WO(OH)₃(H₂O)₂].", "ωB97M-V": -0.44, "PBE0-D3(BJ)": -0.53, "r²SCAN-D4": -0.78}, {"member": "q = 0", "note": "[WO₂(OH)₂(H₂O)₂] + e⁻ ⇌ [WO(OH)₄(H₂O)]⁻.", "ωB97M-V": -0.69, "PBE0-D3(BJ)": -0.76, "r²SCAN-D4": -1.03}, {"member": "q = −1", "note": "[WO₃(OH)]⁻ + 2 H₂O + e⁻ ⇌ [WO(OH)₅]²⁻.", "ωB97M-V": -1.05, "PBE0-D3(BJ)": -1.36, "r²SCAN-D4": -1.41}], "agreement": {"margin": 0.05, "all methods": {"on_each_member's_sign": {"agree": 3, "disagree": 0, "too_close_to_tell": 1}, "on_each_pair's_order": {"agree": 6, "disagree": 0}}, "PBE0-D3(BJ) against ωB97M-V": {"on_each_member's_sign": {"agree": 3, "disagree": 0, "too_close_to_tell": 1}, "on_each_pair's_order": {"agree": 6, "disagree": 0}, "mean_difference": -0.143, "mean_absolute_difference_as_percent_of_the_mean_size": 25.6, "mean_absolute_difference_in_changes_between_members_as_percent_of_their_mean_size": 20.6}, "r²SCAN-D4 against ωB97M-V": {"on_each_member's_sign": {"agree": 3, "disagree": 0, "too_close_to_tell": 1}, "on_each_pair's_order": {"agree": 6, "disagree": 0}, "mean_difference": -0.365, "mean_absolute_difference_as_percent_of_the_mean_size": 65.5, "mean_absolute_difference_in_changes_between_members_as_percent_of_their_mean_size": 7.3}}}, {"quantity": "standard potential against the hydrogen electrode, in V, with no outer waters", "methods_and_checks": ["Single points in def2-TZVPD and SMD water, with any CCSD(T) in a local approximation (DLPNO) and near its basis limit, on B3LYP-D4's structures and vibrations of the lowest forms that a learned potential proposed, at 25 °C. Each species' form was chosen by ωB97M-V, allowing for outer waters, and so needn't be its lowest without them, or in another method. Against 76 potentials that were measured, or follow from measured constants, ωB97M-V's values with no outer waters were 0.47 V off on average (83% of their mean size), with a mean error of +0.43. The other methods' average misses were: PBE0-D3(BJ) 0.36, r²SCAN-D4 0.27, LC-ωPBE-D3(BJ) 0.44, CCSD(T) 0.29 (on 12). Between like-charged cases that differ only in the ion or the ligand, the 104 changes were off by 29% of their measured mean size, and 99% of the 83 of 0.2 V or more had the right sign. Within one oxidation state, the 46 changes were off by 18% of their measured mean size, and 100% of the 35 of 0.2 V or more had the right sign. The check of ωB97M-V, whose marks were 0.3 V, 50% and 85%, was missed."], "members": [{"member": "q = +2", "note": "[WO(OH)₂(H₂O)₃]²⁺ + e⁻ ⇌ [WO(OH)₂(H₂O)₃]⁺.", "ωB97M-V": 0.64, "PBE0-D3(BJ)": 0.42, "r²SCAN-D4": 0.18, "LC-ωPBE-D3(BJ)": 0.55}, {"member": "q = +1", "note": "[WO₂(OH)(H₂O)₃]⁺ + e⁻ ⇌ [WO(OH)₃(H₂O)₂].", "ωB97M-V": -0.08, "PBE0-D3(BJ)": -0.31, "r²SCAN-D4": -0.53, "LC-ωPBE-D3(BJ)": -0.15}, {"member": "q = 0", "note": "[WO₂(OH)₂(H₂O)₂] + e⁻ ⇌ [WO(OH)₄(H₂O)]⁻.", "ωB97M-V": -0.61, "PBE0-D3(BJ)": -0.86, "r²SCAN-D4": -1.08, "LC-ωPBE-D3(BJ)": -0.69}, {"member": "q = −1", "note": "[WO₃(OH)]⁻ + 2 H₂O + e⁻ ⇌ [WO(OH)₅]²⁻.", "ωB97M-V": -1.57, "PBE0-D3(BJ)": -1.97, "r²SCAN-D4": -2.04, "LC-ωPBE-D3(BJ)": -1.69}], "agreement": {"margin": 0.05, "all methods": {"on_each_member's_sign": {"agree": 4, "disagree": 0}, "on_each_pair's_order": {"agree": 6, "disagree": 0}}, "PBE0-D3(BJ) against ωB97M-V": {"on_each_member's_sign": {"agree": 4, "disagree": 0}, "on_each_pair's_order": {"agree": 6, "disagree": 0}, "mean_difference": -0.275, "mean_absolute_difference_as_percent_of_the_mean_size": 37.9, "mean_absolute_difference_in_changes_between_members_as_percent_of_their_mean_size": 7.8}, "r²SCAN-D4 against ωB97M-V": {"on_each_member's_sign": {"agree": 4, "disagree": 0}, "on_each_pair's_order": {"agree": 6, "disagree": 0}, "mean_difference": -0.463, "mean_absolute_difference_as_percent_of_the_mean_size": 63.8, "mean_absolute_difference_in_changes_between_members_as_percent_of_their_mean_size": 1.0}, "LC-ωPBE-D3(BJ) against ωB97M-V": {"on_each_member's_sign": {"agree": 4, "disagree": 0}, "on_each_pair's_order": {"agree": 6, "disagree": 0}, "mean_difference": -0.09, "mean_absolute_difference_as_percent_of_the_mean_size": 12.4, "mean_absolute_difference_in_changes_between_members_as_percent_of_their_mean_size": 2.2}}}]}